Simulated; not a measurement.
{"formula": "CsIO4", "space_group": "Pnma", "property": "Bader charges", "method": {"name": "r²SCAN, with Bader's analysis of the density", "program": "our DFT code", "known_error": "In our tests on over 100 crystals, our DFT code's and VASP's mean charges of an element differed by 0.01 e in the median, and by about 0.3 e at most, in perchlorates, where our DFT code's match a calculation with all the electrons."}, "notes": ["A Bader charge is not an oxidation state: in a salt it's usually smaller, and in an alloy it also counts how the atoms share the space.", "Our own script averages the atoms' charges, and gives any maximum of the density on a bond between two like atoms of a non-metal or metalloid to those atoms.", "The values leave out spin–orbit coupling.", "The remaining notes are on the crystal's structure and ground state.", "The gap in r²SCAN is typically 20 to 30% too narrow, by our tests."], "structure": {"cell": {"a": 5.821, "b": 6.063, "c": 14.426}, "sites": [["Cs", "4c", 0.0214, 0.25, 0.1298], ["I", "4c", 0.4592, 0.25, 0.8835], ["O", "4c", 0.1359, 0.25, 0.5162], ["O", "4c", 0.1646, 0.25, 0.9164], ["O", "8d", 0.0171, 0.0107, 0.6834]], "relaxed_in": "r²SCAN", "starting_structure": "a measured one from the Crystallography Open Database"}, "values": {"mean_charges_e": {"Cs": 0.93, "I": 3.35, "O": -1.07}, "mean_basin_volumes_Å3": {"Cs": 35.8, "I": 13.3, "O": 19.4}}, "ground_state": {"method": "r²SCAN", "program": "our DFT code", "energy_above_hull_meV_per_atom": 108, "magnetic_order": "none"}, "run_times": {"this_property": ["Our DFT code, r²SCAN single point with Bader charges (24 atoms, 80 k-points): 16 s on 16 vCPUs (AMD EPYC)."]}}